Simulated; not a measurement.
{"formula": "Zn3(PO4)2", "space_group": "P2_1/c", "property": "band gap under pressure", "method": {"name": "r²SCAN, from cells of slightly less and more volume with the shape and atoms relaxed, at 0 K", "program": "dft", "known_error": "In our tests of r²SCAN on nine mostly stiff crystals without moments, the gap's dE/d ln V was on average 1.0 eV from the measured one and its dE/dP 7 meV per GPa, though a soft crystal's error per GPa can be many times that."}, "notes": ["The remaining notes are on the crystal's structure and ground state.", "The gap in r²SCAN is typically 20 to 30% too narrow, by our tests."], "caution": "Some of these results are doubtful; see the notes after them.", "values": {"gap_slope_with_pressure_meV_per_GPa": 28.4, "gap_slope_with_log_volume_eV": -2.35, "least_direct_gap_slope_with_log_volume_eV": -1.66, "hydrostatic_bulk_modulus_GPa": 82.6}, "structure": {"cell": {"a": 8.271, "b": 9.137, "c": 8.716, "beta": 112.96}, "sites": [["Zn", "4e", 0.0131, 0.1104, 0.3704], ["Zn", "4e", 0.2962, 0.1118, 0.0562], ["Zn", "4e", 0.4158, 0.7338, 0.0311], ["P", "4e", 0.1409, 0.614, 0.6793], ["P", "4e", 0.3574, 0.0599, 0.6915], ["O", "4e", 0.044, 0.181, 0.9228], ["O", "4e", 0.1285, 0.042, 0.2359], ["O", "4e", 0.1612, 0.0201, 0.603], ["O", "4e", 0.2213, 0.7255, 0.8188], ["O", "4e", 0.2517, 0.6009, 0.5725], ["O", "4e", 0.3953, 0.1836, 0.5905], ["O", "4e", 0.3943, 0.1143, 0.8702], ["O", "4e", 0.471, 0.5761, 0.1994]], "relaxed_in": "r²SCAN", "starting_structure": "a calculated one from the Materials Project"}, "ground_state": {"method": "r²SCAN", "program": "dft", "energy_above_hull_meV_per_atom": 9, "band_gap_eV": 4.15, "magnetic_order": "none"}, "notes_on_the_results": {"notes": ["With 2% less and more volume (steps of 0.02 in ln V), and the shape and atoms relaxed, the pressure changes by +1.97 and −1.34 GPa, which is a bulk modulus of 82.6 GPa. Each 1% of volume changes a by 0.43%, b by −0.02% and c by 0.55%, and the angles too.", "The r²SCAN gap changes by +57 meV when squeezed and by −37 meV when stretched, so dE/d ln V is −2.35 eV and dE/dP is 28.4 meV per GPa. The two sides differ, so that slope is rough.", "The least direct gap changes by +32 meV when squeezed and by −34 meV when stretched, so its dE/d ln V is −1.66 eV and its dE/dP is 20.1 meV per GPa.", "The remaining notes are on the crystal's structure and ground state.", "The crystal lies 9 meV per atom above another structure of this formula, a measured one (COD 1534346) in space group C2/c."]}, "run_times": {"this_property": ["r²SCAN relaxation in a fixed cell, 9 runs (52 atoms, 72 k-points): from 29 s (2 steps) to 78 s (6 steps) on 16 vCPUs, summing to 9.1 min.", "r²SCAN single point with band energies, 3 runs (52 atoms, 16 k-points): from 15 s (bands at 30 k-points) to 37 s (bands at 49 k-points) on 16 vCPUs (AMD EPYC), summing to 70 s.", "Together these used 2.7 vCPU-hours."]}}